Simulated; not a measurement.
{"formula": "Tl3MnSn2Se6", "space_group": "C2/m", "property": "relaxed structure and formation energy", "method": {"name": "r²SCAN+rVV10", "program": "our DFT code"}, "notes": ["A learned potential took the relaxation's first steps, and DFT finished it. No distortion of lower symmetry was looked for, except any that an order of spins or orbitals brings, so the crystal may be unstable against one.", "The values with spin–orbit coupling rest on a further run, with no atom moved and the spins started along c. All the others leave it out. In our tests on six compounds, our DFT code and VASP differed by 0.01 eV per atom on average in the coupling's effect on the formation energy.", "The hull is built from a list of measured and predicted phases of these elements, in the same method. Most of those were relaxed by a learned potential and then loosely by DFT, which in a few left the potential's cell as it was.", "In our tests the cohesive energies of 22 transition metals missed by 0.4 eV per atom on average, and a compound carries its elements' errors in proportion.", "Without spin–orbit coupling, which lowers free atoms of Tl, Pb, Bi and Po, the cohesive energy is too high.", "The states at the Fermi level are averaged over about 0.1 eV.", "A label such as Tl1 counts that element's sites, in the structure's order.", "Our list of phases has no other structure of this formula, so none was compared.", "Without a U, r²SCAN+rVV10 can turn an insulating sulfide or selenide with moments into a metal, as r²SCAN did GaV₄S₈ in our tests, though most such metals had no gap in HSE06 either.", "r²SCAN+rVV10 can give a metal moments that are too large, or that the real one lacks, and can choose the wrong order."], "values": {"formation_energy_eV_per_atom": -0.545, "energy_above_hull_meV_per_atom": 16, "cohesive_energy_eV_per_atom": 3.35, "band_gap_eV": 0.0, "states_at_fermi_level_per_eV_per_atom": 0.24, "unenhanced_sommerfeld_coefficient_mJ_per_K2_per_mol_of_atoms": 0.56, "density_g_per_cm3": 7.31, "volume_Å3_per_atom": 26.12, "magnetic_order": "antiferromagnetic", "kind_of_order_is_decided_in_this_method": true, "net_moment_μB_per_formula_unit": 0.0, "formation_energy_with_spin_orbit_eV_per_atom": -0.511, "band_gap_with_spin_orbit_eV": 0.0, "states_at_fermi_level_with_spin_orbit_per_eV_per_atom": 0.24, "dimensions_of_bonding": 3, "is_polar": false, "nearest_neighbours_Å": {"Mn–Se": 2.7, "Sn–Se": 2.77, "Tl–Se": 3.22}, "neighbours": {"Tl1": "6 Se (4 at 3.23 and 2 at 3.29 Å) [TlSe₆ octahedron, angles 74 to 106°]", "Tl2": "6 Se (2 at 3.22, 2 at 3.25 and 2 at 3.27 Å) [TlSe₆ octahedron, angles 74 to 105°]", "Mn": "6 Se (2 at 2.70 and 4 at 2.71 Å) [MnSe₆ octahedron]", "Sn": "6 Se (2 at 2.77 and 4 at 2.78 Å) [SnSe₆ octahedron, angles 86 to 93°]", "Se1": "1 Mn at 2.70 Å, 2 Sn at 2.77 Å and 3 Tl (2 at 3.25 and 1 at 3.29 Å)", "Se2": "1 Mn at 2.71 Å, 2 Sn at 2.78 Å and 3 Tl (1 at 3.22, 1 at 3.23 and 1 at 3.27 Å)"}, "shortest_distances_of_other_pairs_Å": {"Tl–Tl": 3.95, "Sn–Sn": 3.97, "Mn–Sn": 3.97}, "lowest_mixture_of_other_formulas": [{"formula": "Tl2MnSnSe4", "space_group": "I-42m", "share_of_atoms": 0.667, "formation_energy_eV_per_atom": -0.6, "structure_is_from": "our own calculations"}, {"formula": "Tl2SnSe3", "space_group": "Pnma", "share_of_atoms": 0.25, "formation_energy_eV_per_atom": -0.482, "structure_is_from": "the Materials Project"}, {"formula": "SnSe", "space_group": "Pnma", "share_of_atoms": 0.083, "formation_energy_eV_per_atom": -0.478, "structure_is_from": "the Materials Project"}], "energy_above_that_mixture_meV_per_atom": 16}, "structure": {"cell": {"a": 6.888, "b": 11.931, "c": 7.96, "beta": 106.59}, "sites": [["Tl", "2a", 0, 0, 0], ["Tl", "4g", 0, 0.3314, 0], ["Mn", "2d", 0, 0.5, 0.5], ["Sn", "4h", 0, 0.1663, 0.5], ["Se", "4i", 0.2406, 0, 0.6978], ["Se", "8j", 0.2289, 0.3371, 0.6998]], "relaxed_in": "r²SCAN+rVV10", "before_relaxation": {"source": "a calculated one from the Alexandria database", "space_group": "C2/m", "cell": {"a": 7.04, "b": 12.066, "c": 7.908, "beta": 106.89}, "sites": [["Tl", "2a", 0, 0, 0], ["Tl", "4g", 0, 0.3221, 0], ["Mn", "2d", 0, 0.5, 0.5], ["Sn", "4h", 0, 0.1651, 0.5], ["Se", "4i", 0.2639, 0, 0.7055], ["Se", "8j", 0.2132, 0.3497, 0.6931]]}}, "notes_on_the_results": {"notes": ["Through its 6 Se, each Tl shares edges with 6 Tl, 2 Mn and 4 Sn, and corners with 2 Mn and 4 Sn. Through its 6 Se, Mn shares edges with 6 Tl and 6 Sn, and corners with 6 Tl. Through its 6 Se, Sn shares edges with 6 Tl, 3 Mn and 3 Sn, and corners with 6 Tl.", "The formation energy is relative to hcp Tl, antiferromagnetic δ-Mn (lower in r²SCAN+rVV10 than its usual form), grey Sn and trigonal Se."], "on_the_method": {"known_error": "On compounds with a large volume per atom in our tests, it missed measured formation enthalpies by 0.06 eV per atom and volumes by 1.7% on average. Its competing phases and elements may have used any of our builds. Put on one zero, their energies agreed within 0.13 meV per atom in nine of ten, but about one magnetic run in fifty ended in another state."}}, "run_times": {"relaxation_and_ground_state": ["The learned potential PET-OMat, first guess at the structure, which DFT may not use (12 atoms): 8 s on 4 vCPUs (Intel Xeon).", "Our DFT code, r²SCAN+rVV10 single point (12 atoms, 30 k-points, spin-polarised): 33 s on 4 vCPUs (Intel Xeon).", "Our DFT code, r²SCAN+rVV10 single point, 11 runs (spin-polarised, light settings): from 13 s (12 atoms, 100 k-points) to 90 s (48 atoms, 48 k-points) on 16 vCPUs (Intel Xeon), summing to 5.2 min.", "Our DFT code, r²SCAN+rVV10 relaxation, 3 runs (spin-polarised): from 34 s (12 atoms, 294 k-points, 2 steps) to 97 s (24 atoms, 147 k-points, 4 steps) on 16 vCPUs (Intel Xeon), summing to 3.1 min.", "Our DFT code, r²SCAN+rVV10 single point with band energies (24 atoms, 147 k-points, bands at 129 k-points, spin-polarised): 2.6 min on 16 vCPUs (Intel Xeon).", "Our DFT code, r²SCAN+rVV10 single point with density of states (24 atoms, 45 k-points, 360-point k-mesh for the density of states, spin-polarised): 75 s on 16 vCPUs (Intel Xeon).", "Our DFT code, r²SCAN+rVV10+SOC single point with density of states (24 atoms, 45 k-points, 360-point k-mesh for the density of states): 6.6 min on 16 vCPUs (Intel Xeon).", "Together these used 5.0 vCPU-hours."]}}